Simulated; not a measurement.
{"material": "amorphous Ta₀.₆Ti₀.₄O₁.₉₇N₀.₂₂ on 4H-SiC", "family": "amorphous insulators on GaN and silicon carbide", "design": {"channel": "4H-SiC", "host": "Ta", "guest": "Ti", "share": 0.4, "nitrogen": 0.1}, "what": "one cell of amorphous Ta₀.₆Ti₀.₄O₁.₉₇N₀.₂₂", "formula": "Ta19Ti13N7O63", "method": "Quenched from the melt with the learned potential PET-MAD, which also gave the vibrations, and relaxed with its cell in r²SCAN (our DFT code). The gap with vibrations is from one snapshot, so its difference from the gap at rest is noisy. A gap is at Γ. It passes over one filled level for every 20 anions, and up to as many empty ones that are spread over fewer than ten atoms. The optical permittivity is from r²SCAN in VASP.", "check_against_measurements": {"summary": "Barriers for holes were compared with 18 photoemission values from three groups, mostly of simple oxides on GaN. A change of insulator within one group's values was 0.63 eV off, against 1.03 eV for predicting no change, but among the metal oxides alone it was hardly better than predicting no change. Barriers for electrons failed the same check (1.6 eV off, no better than no change), and oxynitrides, the interface's own dipole and the other properties are unchecked.", "properties": {"barrier for holes": {"bar": "missed, with an error in a change of 0.63 eV, where 0.5 was allowed and predicting no change gives 1.03", "least_change_taken_as_resolved": "0.65 eV"}}, "failed": {"barrier for electrons": "an error in a change of 1.63 eV, against a bar of 0.50 and 1.60 for predicting no change"}}, "caveats": ["The hybrid's gaps of these glasses can miss those of real films by about 2 eV either way. Silica's is 9.9 eV against a measured 8.9 (Afanas'ev and Stesmans, 2000), and MgO's barriers on GaN are 2.3 eV for holes and 0.1 for electrons, against a measured 1.2 and 2.8 (Supardan and colleagues, 2019)."], "caution": "Some of these results are doubtful; see the notes after them.", "quench_ps": 14.1, "partly_crystallised": false, "density_g_cm3": 5.515, "optical_permittivity_zz": 4.475, "gap_ev": {"r2scan": 3.149, "hse06": 4.194, "dielectric_dependent_pbe0": 4.719, "dielectric_dependent_pbe0_with_vibrations": 4.501}, "cations": {"Ta": {"anions_around": 5.526, "median_bond_angstrom": 1.968}, "Ti": {"anions_around": 5.154, "median_bond_angstrom": 1.923}}, "largest_force_left_ev_angstrom": 0.02, "structure_from_learned_potential": {"lattice_angstrom": [[11.532, 0.0, 0.0], [0.0, 11.532, 0.0], [0.0, 0.0, 11.532]], "sites_fractional": [["Ta", 0.7514, 0.4745, 0.1506], ["Ta", 0.9006, 0.6736, 0.536], ["O", 0.6933, 0.829, 0.2329], ["O", 0.9062, 0.5244, 0.4686], ["Ti", 0.7338, 0.1437, 0.0402], ["O", 0.2642, 0.2174, 0.8834], ["O", 0.0279, 0.0991, 0.891], ["Ti", 0.7474, 0.1091, 0.5349], ["O", 0.6379, 0.5558, 0.0492], ["O", 0.4468, 0.4057, 0.0562], ["Ta", 0.4742, 0.55, 0.975], ["N", 0.963, 0.7891, 0.4444], ["O", 0.2648, 0.1689, 0.2791], ["Ti", 0.5041, 0.2689, 0.102], ["Ti", 0.0433, 0.7901, 0.7623], ["Ta", 0.9759, 0.4672, 0.9623], ["O", 0.2093, 0.7664, 0.0749], ["O", 0.6811, 0.0457, 0.4066], ["O", 0.9258, 0.1843, 0.6894], ["O", 0.7708, 0.1278, 0.8745], ["Ta", 0.7109, 0.9927, 0.2492], ["O", 0.7497, 0.715, 0.5733], ["O", 0.5024, 0.6962, 0.2248], ["O", 0.0409, 0.6258, 0.0281], ["O", 0.5009, 0.3035, 0.5056], ["O", 0.3893, 0.1547, 0.085], ["O", 0.9897, 0.85, 0.0854], ["N", 0.2751, 0.6741, 0.3137], ["Ta", 0.3117, 0.1957, 0.7113], ["O", 0.2684, 0.3405, 0.4041], ["Ti", 0.3417, 0.7272, 0.1895], ["Ti", 0.5458, 0.5981, 0.3619], ["N", 0.9099, 0.42, 0.1081], ["Ti", 0.3585, 0.5118, 0.6858], ["Ti", 0.5998, 0.6716, 0.625], ["O", 0.3282, 0.1688, 0.5514], ["O", 0.8941, 0.1997, 0.0481], ["O", 0.2781, 0.5498, 0.5574], ["N", 0.7452, 0.2835, 0.5259], ["Ti", 0.2737, 0.5316, 0.3888], ["Ti", 0.7885, 0.4173, 0.4423], ["O", 0.3209, 0.9061, 0.1901], ["O", 0.584, 0.1737, 0.9754], ["O", 0.5498, 0.0167, 0.1967], ["Ta", 0.732, 0.502, 0.8299], ["O", 0.7423, 0.4749, 0.6732], ["O", 0.8758, 0.9815, 0.2899], ["O", 0.1566, 0.4669, 0.284], ["O", 0.7317, 0.7801, 0.9915], ["O", 0.7438, 0.9983, 0.078], ["Ta", 0.9104, 0.2068, 0.8467], ["O", 0.6759, 0.3375, 0.0972], ["Ta", 0.1356, 0.903, 0.1334], ["Ti", 0.8833, 0.2636, 0.1935], ["O", 0.6021, 0.9515, 0.8653], ["O", 0.1582, 0.1399, 0.6972], ["Ta", 0.1437, 0.1898, 0.9759], ["O", 0.8197, 0.6462, 0.1347], ["N", 0.4337, 0.1018, 0.7656], ["Ta", 0.3932, 0.0531, 0.2154], ["O", 0.3291, 0.5947, 0.0688], ["O", 0.652, 0.4889, 0.4644], ["O", 0.3521, 0.5731, 0.8485], ["O", 0.6071, 0.2756, 0.7378], ["O", 0.0959, 0.0441, 0.485], ["O", 0.5141, 0.5212, 0.6447], ["O", 0.3413, 0.3607, 0.7058], ["Ta", 0.6146, 0.3636, 0.6038], ["Ti", 0.0375, 0.069, 0.6273], ["Ta", 0.391, 0.2235, 0.4091], ["O", 0.4279, 0.4999, 0.3569], ["O", 0.8866, 0.0287, 0.5267], ["O", 0.1399, 0.4928, 0.9051], ["O", 0.1652, 0.046, 0.0645], ["O", 0.5249, 0.7716, 0.7176], ["N", 0.5114, 0.7217, 0.9862], ["O", 0.1061, 0.927, 0.2871], ["O", 0.0092, 0.2471, 0.2923], ["O", 0.1621, 0.2936, 0.1061], ["O", 0.5352, 0.6962, 0.4834], ["Ta", 0.9841, 0.945, 0.404], ["Ta", 0.1614, 0.305, 0.27], ["Ta", 0.6045, 0.79, 0.8701], ["O", 0.4234, 0.064, 0.3782], ["O", 0.8397, 0.3686, 0.869], ["O", 0.4833, 0.2553, 0.2601], ["O", 0.7559, 0.1653, 0.2128], ["O", 0.7931, 0.3783, 0.2896], ["N", 0.8639, 0.5815, 0.9087], ["O", 0.5724, 0.4725, 0.8631], ["Ta", 0.2048, 0.6304, 0.9577], ["Ta", 0.8955, 0.7281, 0.0098], ["O", 0.6673, 0.0681, 0.6601], ["O", 0.0375, 0.3106, 0.9099], ["Ta", 0.5874, 0.1106, 0.8064], ["O", 0.0481, 0.924, 0.6872], ["Ti", 0.6492, 0.7111, 0.1363], ["O", 0.1752, 0.7402, 0.8403], ["O", 0.6757, 0.5778, 0.2647], ["O", 0.6892, 0.6628, 0.7908], ["O", 0.9936, 0.6709, 0.6695], ["O", 0.9299, 0.8055, 0.8637]]}, "structure_after_r2scan": {"lattice_angstrom": [[11.644, 0.001, -0.551], [0.001, 11.157, -0.064], [-0.551, -0.064, 12.0]], "sites_fractional": [["Ta", 0.751, 0.4759, 0.1555], ["Ta", 0.8923, 0.6669, 0.5541], ["O", 0.7106, 0.8299, 0.204], ["O", 0.885, 0.5224, 0.47], ["Ti", 0.7153, 0.164, 0.034], ["O", 0.2796, 0.2214, 0.8924], ["O", 0.0486, 0.0805, 0.9097], ["Ti", 0.7376, 0.1132, 0.5127], ["O", 0.607, 0.556, 0.0852], ["O", 0.4248, 0.3942, 0.0024], ["Ta", 0.4741, 0.5481, 0.9577], ["N", 0.954, 0.7842, 0.4697], ["O", 0.2853, 0.1947, 0.2846], ["Ti", 0.4354, 0.2311, 0.0129], ["Ti", 0.0393, 0.7831, 0.7838], ["Ta", 0.9811, 0.4564, 0.9778], ["O", 0.2007, 0.7628, 0.1173], ["O", 0.6782, 0.0475, 0.3859], ["O", 0.9182, 0.1628, 0.7198], ["O", 0.7596, 0.133, 0.8799], ["Ta", 0.7102, 0.9972, 0.2336], ["O", 0.7496, 0.7258, 0.5814], ["O", 0.5209, 0.7156, 0.208], ["O", 0.036, 0.6227, 0.0494], ["O", 0.4893, 0.2984, 0.525], ["O", 0.3239, 0.1089, 0.0614], ["O", 0.9845, 0.8454, 0.1067], ["N", 0.3468, 0.6767, 0.3187], ["Ta", 0.301, 0.2027, 0.7259], ["O", 0.2545, 0.3519, 0.4185], ["Ti", 0.3639, 0.7519, 0.194], ["Ti", 0.5268, 0.6116, 0.3427], ["N", 0.9201, 0.4184, 0.1148], ["Ti", 0.3722, 0.5178, 0.6751], ["Ti", 0.6042, 0.6645, 0.6091], ["O", 0.296, 0.153, 0.5627], ["O", 0.8877, 0.1828, 0.0467], ["O", 0.2975, 0.5682, 0.5447], ["N", 0.7366, 0.2889, 0.4987], ["Ti", 0.298, 0.5341, 0.3895], ["Ti", 0.7607, 0.4354, 0.412], ["O", 0.3102, 0.9255, 0.2119], ["O", 0.564, 0.1833, 0.944], ["O", 0.537, 0.9836, 0.212], ["Ta", 0.7427, 0.4881, 0.8233], ["O", 0.7612, 0.4744, 0.6721], ["O", 0.8707, 0.9781, 0.2978], ["O", 0.1823, 0.4905, 0.2703], ["O", 0.7392, 0.7897, 0.9754], ["O", 0.6881, 0.0135, 0.0691], ["Ta", 0.9172, 0.1863, 0.8726], ["O", 0.7045, 0.3399, 0.0731], ["Ta", 0.1287, 0.9077, 0.1733], ["Ti", 0.8946, 0.2635, 0.1851], ["O", 0.617, 0.9546, 0.8227], ["O", 0.1508, 0.137, 0.7139], ["Ta", 0.1674, 0.1727, 0.9962], ["O", 0.8052, 0.6413, 0.1265], ["N", 0.4398, 0.1208, 0.7521], ["Ta", 0.4074, 0.0744, 0.2208], ["O", 0.3484, 0.6205, 0.0575], ["O", 0.6428, 0.5014, 0.4887], ["O", 0.3752, 0.5737, 0.8232], ["O", 0.6391, 0.2985, 0.7417], ["O", 0.0863, 0.0348, 0.5116], ["O", 0.5239, 0.5145, 0.6483], ["O", 0.326, 0.3656, 0.6944], ["Ta", 0.6312, 0.3654, 0.5939], ["Ti", 0.0253, 0.0637, 0.644], ["Ta", 0.3638, 0.2185, 0.4492], ["O", 0.4386, 0.4771, 0.363], ["O", 0.8792, 0.036, 0.5265], ["O", 0.1449, 0.4915, 0.9368], ["O", 0.1241, 0.0597, 0.1147], ["O", 0.5245, 0.761, 0.6961], ["N", 0.527, 0.7306, 0.9612], ["O", 0.0989, 0.9118, 0.3196], ["O", 0.0285, 0.2495, 0.2804], ["O", 0.1809, 0.3004, 0.1085], ["O", 0.5408, 0.702, 0.4672], ["Ta", 0.976, 0.9403, 0.4197], ["Ta", 0.1706, 0.3224, 0.2637], ["Ta", 0.6117, 0.7884, 0.8439], ["O", 0.4434, 0.0928, 0.381], ["O", 0.8579, 0.3583, 0.8721], ["O", 0.4874, 0.2118, 0.1582], ["O", 0.762, 0.1645, 0.2024], ["O", 0.8135, 0.3721, 0.2807], ["N", 0.8641, 0.573, 0.9182], ["O", 0.5968, 0.4824, 0.8809], ["Ta", 0.1919, 0.6397, 0.9939], ["Ta", 0.8938, 0.7283, 0.0153], ["O", 0.6516, 0.0891, 0.6305], ["O", 0.0473, 0.2939, 0.9336], ["Ta", 0.6006, 0.1216, 0.7766], ["O", 0.0361, 0.916, 0.7049], ["Ti", 0.6441, 0.7251, 0.0978], ["O", 0.1743, 0.7409, 0.8717], ["O", 0.6733, 0.532, 0.2914], ["O", 0.6974, 0.6589, 0.7811], ["O", 0.9905, 0.6608, 0.6892], ["O", 0.9361, 0.8037, 0.8814]]}, "notes_on_the_results": {"known_limit": "Against 12 measured cases on GaN and SiC, ten of this method's conduction edges were within about 0.8 eV, as often high as low. MgO's was about 3 eV too low, and that of an oxide of Al and Ti 1.5 eV too high. So a change in the barrier for electrons between insulators was no better than predicting none. "}, "run_times": ["r²SCAN and HSE06 on the channel's crystal in our DFT code (8 atoms): 8 s on 16 vCPUs (Intel Xeon).", "melt, quench and vibrations of the glass with PET-MAD, 6 runs (102 atoms): 903 to 2,174 s each on 4 vCPUs (AMD EPYC, Intel Xeon).", "r²SCAN relaxation of the glass in our DFT code, 6 runs (102 atoms): 172 to 841 s each on 16 vCPUs (AMD EPYC, Intel Xeon).", "levels of the glass in our DFT code, once with HSE06 and twice with dielectric-dependent PBE0, 6 runs (102 atoms): 287 to 978 s each on 16 vCPUs (AMD EPYC, Intel Xeon).", "melt and quench of the insulator on the channel with PET-MAD, 10 runs (275 atoms): 921 to 2,234 s each on 16 vCPUs (AMD EPYC, Intel Xeon).", "r²SCAN relaxation of the stack in our DFT code, 10 runs (371 atoms): 203 to 427 s each on 16 vCPUs (AMD EPYC, Intel Xeon)."]}